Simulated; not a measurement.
{"formula": "Na3PaNp2N6", "space_group": "C2/m", "property": "band gap", "method": {"name": "HSE06, without phonons or spin–orbit coupling", "program": "dft", "known_error": "We have no test on such magnets, and in our tests on four magnetic dioxides of actinides HSE06 missed the measured gap by 0.3 eV on average."}, "notes": ["The least direct gap is taken within one spin.", "Coordinates of k are in the reciprocal axes of the conventional cell.", "The remaining notes are on the crystal's structure and ground state.", "Few compounds of Pa have been made, so a missing competing phase is likelier than usual.", "A partly filled 5f shell has several states in r²SCAN, and a calculation can end in one that is up to 0.1 eV per atom above the lowest, with another gap and another ranking of the magnetic orders.", "The ground state's moments on neptunium are the spins alone, without the orbital moments that spin–orbit coupling brings. The real moments on neptunium, and their order, may be quite different, or they may vanish.", "r²SCAN puts the filled 5f levels of neptunium too high and the empty ones too low, so the real gap may be much wider than r²SCAN's.", "r²SCAN can choose the wrong magnetic order, or give one to a crystal that really has none."], "caution": "The crystal's structure or ground state is in some doubt; see the notes after the results.", "values": {"band_gap_eV": 2.26, "gap_type": "indirect", "valence_top_at": "zone-boundary point k = (0.5, 0.5, −0.5)", "conduction_bottom_at": "zone-boundary point k = (0, 0, 0.5)", "least_direct_gap_eV": 2.39, "least_direct_gap_at": "zone-boundary point k = (0, 0, 0.5)", "band_gap_with_spin_orbit_eV": null}, "structure": {"cell": {"a": 14.554, "b": 3.627, "c": 7.111, "beta": 102.93}, "sites": [["Na", "2a", 0, 0, 0], ["Na", "4i", 0.3291, 0, 0.663], ["Pa", "2c", 0, 0, 0.5], ["Np", "4i", 0.3314, 0, 0.1674], ["N", "4i", 0.1491, 0, 0.6094], ["N", "4i", 0.1891, 0, 0.0667], ["N", "4i", 0.4777, 0, 0.2718]], "relaxed_in": "r²SCAN", "starting_structure": "a calculated one from the Alexandria database"}, "ground_state": {"method": "r²SCAN", "program": "dft", "energy_above_hull_meV_per_atom": null, "band_gap_eV": 0.97, "band_gap_with_spin_orbit_eV": 0.78, "magnetic_order": "ferromagnetic", "kind_of_order_is_decided_in_this_method": false}, "notes_on_the_results": {"notes": ["Both edges belong to the majority spin.", "Spin–orbit coupling, which is left out, splits the 5f bands of protactinium and neptunium, and may change this gap markedly.", "HSE06 with spin–orbit coupling isn't set up here for magnets. The change that the coupling makes in r²SCAN would leave a gap of 2.07 eV, but what it does to this partly filled shell there needn't hold in HSE06.", "The remaining notes are on the crystal's structure and ground state.", "The magnetic order is undecided, since the lowest states are too close to rank with confidence.", "The gap depends on the order: in r²SCAN and on the same k-points, another state, with opposed spins and no net moment, has a gap that is 0.12 eV wider.", "A run with spin–orbit coupling can settle in several states, so it was started both afresh and from the saved density of a run without the coupling. The start from the density gives the values with the coupling, since it ended 62 meV per Np atom below the fresh start, which had a gap of 0.39 eV. These starts can't rule out a still lower state. Each run that read the density was on the DFT code, and its time includes a repeat of the run that saved it."]}, "run_times": {"this_property": ["HSE06 single point with band energies, 2 runs (12 atoms, 36 k-points, bands at 8 k-points, spin-polarised): 3.4 to 4.1 min each on 16 vCPUs (Intel Xeon).", "PBEsol+U single point, 3 runs (12 atoms, 15 k-points, spin-polarised): 17 to 58 s each on 4 vCPUs (Intel Xeon), summing to 99 s.", "PBEsol+U search for the lowest filling of the orbitals (12 atoms, 15 k-points, spin-polarised, light settings): 79 s on 4 vCPUs (Intel Xeon).", "Together these used 2.2 vCPU-hours."]}}